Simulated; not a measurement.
{"formula": "CeCo3B2", "space_group": "P6/mmm", "property": "sound speeds, the Debye temperature, and rough estimates of the thermal conductivity", "method": {"name": "Christoffel's equation for sound, starting from the crystal as relaxed in vdW-DF-cx", "program": "VASP 6.6.1", "run_in": "vdW-DF-cx", "by_quantity": ["Debye temperature, longitudinal speed of sound, transverse speed of sound: vdW-DF-cx, from the elastic constants"], "in_general": "The elastic constants, from strained cells in the ground state's own method, give the speeds and the Debye temperature. Cahill's model gives the conductivity of a glass, and Slack's formula a rough one for the crystal, with no scattering calculated and the anharmonicity guessed from Poisson's ratio. In our test on 51 measured crystals, with r²SCAN's elastic constants, Slack's was typically off by a factor of 2.6, either way. The ground state's own program gives the stresses. Our own scripts fit the elastic constants to them, and apply the published formulas."}, "values": {"longitudinal_sound_speed_of_a_polycrystal_in_km/s": 6.65, "shear_sound_speed_of_a_polycrystal_in_km/s": 3.71, "Debye_mean_of_the_sound_speeds_in_km/s": 4.12, "highest_sound_speed_in_any_direction_in_km/s": 6.86, "lowest_sound_speed_in_any_direction_in_km/s": 3.29, "acoustic_impedance_of_a_polycrystal_in_MRayl": 57.6, "Debye_temperature_from_the_elastic_constants_in_K": 555, "least_lattice_thermal_conductivity_at_300_K_by_Cahill's_model_in_W/(m_K)": 1.3, "lattice_thermal_conductivity_at_300_K_by_Slack's_formula_in_W/(m_K)": null}, "structure": {"cell": {"a": 4.992, "c": 3.005}, "sites": [["Ce", "1a", 0, 0, 0], ["Co", "3g", 0.5, 0, 0.5], ["B", "2c", "1/3", "2/3", 0]], "relaxed_in": "vdW-DF-cx", "starting_structure": "a measured one from the Crystallography Open Database"}, "notes_on_the_results": {"notes": ["Sound, from the elastic constants by VASP's vdW-DF-cx: in a polycrystal 6.65 km/s lengthwise and 3.71 in shear, from a bulk modulus of 224 GPa, a shear modulus of 120 GPa and a density of 8.67 g/cm³. Its acoustic impedance is 57.6 MRayl.", "The three waves' speeds in km/s are 6.86, 4.20 and 3.68 along a; 6.03, 3.68 and 3.68 along c. Over all directions they range from 3.29 to 6.86.", "Debye temperature: 555 K, from a mean speed of 4.12 km/s, which is over the single crystal's directions and weights the slowest waves most.", "Cahill's model gives 1.30 W/(m K) at 300 K for the conductivity that its lattice would have as a glass, which is roughly the least that it could have.", "In vdW-DF-cx it is a metal, whose electrons carry and scatter heat, so Slack's estimate is left out."]}, "run_times": {"this_calculation": ["The learned potential PET-OMat, finite-difference Hessian to precondition DFT's relaxation, 4 runs (6 atoms): 1 to 11 s each on 4 vCPUs (Intel Xeon), summing to 23 s.", "VASP, vdW-DF-cx relaxation in a fixed cell for the elastic constants, 4 runs (6 atoms, 4,312 k-points): from 7.2 min (1 step) to 43 min (3 steps) on 16 vCPUs, summing to 1.7 h.", "Together these used 27 vCPU-hours."]}}